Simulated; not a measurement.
{"material": "Cd(0001) on TiN(001) (rock salt structure)", "family": "metal films on conducting carbides and nitrides", "design": {"metal": "Cd(0001)", "substrate": "TiN(001)"}, "interface": "Cd(0001) on TiN(001) (rock salt structure)", "metal_structure": "hcp", "model": "A clean film on a clean face, at 0 K. It is strained to a common cell with at least six of its atoms to a layer, and never to a smaller one or a multiple of that, even where the two lattices match, so it usually meets the face at many different sites. The work of adhesion is the work to part them, or twice the metal's surface energy if that is less. The contact angle follows from it by the Young–Dupré equation.", "method": "r²SCAN+rVV10 with PAW at 450 eV, in the DFT code. The learned potential PET-MAD searched for the face's reconstruction and the film's placing, and DFT relaxed the lowest that it found, with the ceramic's lower half held and the film's outer layers rigid. There is no dipole correction. Each material's crystal and surface energy, and an insulator's band edges, were calculated once beforehand, and aren't among this design's timed runs.", "check_against_measurements": {"summary": "The work of adhesion was compared with published wetting, mostly read at second hand (Samsonov 1980, Xiao 1996, Nicholas 1998, Frage 2002, and others). Nearly all is of liquid drops, whose works were divided by 0.78, the median ratio of the liquids' measured tensions to the calculated surface energies. Only six pairs on these crystals were scored, too few for a verdict. Changes between Ag, Cu, Co and Ni on TiN were 0.89 J/m² off, against 1.68 for predicting none. The one change of substrate was 2.7 J/m² off, against a single doubtful angle for Co on ZrN, so the least change is supported only for a change of metal. On TiN and TiC, Ag, Cu, Co and Sn came out 0.5 to 1.2 J/m² too high. Pairs that reacted in the laboratory or were disputed were left out, though some are allowed here, such as Co on TiC. The angle was not scored, and the height is unchecked. Those six are all on the rock salt structure. Two that were found later, Cu on Mo₂C and Ag on Ti₂SnC, were missed by 0.1 and 0.2 J/m². The second was calculated to wet fully, so its value is just twice silver's surface energy. The other structures are unchecked, as are films of Sb, Bi and compounds.", "properties": {"work of adhesion": {"bar": "missed, with an error in a change of 1.30 J/m² where at most 0.45 was allowed, on 4 independent changes where 8 were needed", "least_change_taken_as_resolved": "1.5 J/m²"}}}, "work_of_adhesion_J_per_m2": 0.92, "work_to_part_J_per_m2": 0.98, "work_to_part_before_sides_relax_J_per_m2": 1.14, "work_to_part_by_PET_MAD_J_per_m2": 0.41, "given_back_as_sides_relax_J_per_m2": {"film": 0.03, "ceramic": 0.13}, "contact_angle_degrees": 0, "metal_surface_energy_J_per_m2": 0.46, "ceramic_surface_energy_mean_of_both_faces_J_per_m2": 1.86, "first_layer_above_highest_ceramic_atom_angstrom": 2.9, "first_layer_to_nearest_ceramic_atom": {"Cd–Ti": {"least_angstrom": 3.17, "mean_angstrom": 3.22, "film_atoms": 12, "film_atoms_near_the_least": 12, "near_means_within_angstrom": 0.35}, "Cd–N": {"least_angstrom": 2.52, "mean_angstrom": 3.14, "film_atoms": 12, "film_atoms_near_the_least": 2, "near_means_within_angstrom": 0.35}}, "in_the_top_angstrom_of_a_cell_of_the_bare_face": "1 N and 1 Ti", "area_angstrom2": 89.3, "film_principal_strains": [0.0405, -0.0635], "angle_as_laid_between_film_shortest_in_plane_bond_and_face_shortest_repeat_degrees": 14.0, "k_mesh": [3, 3, 1], "structure_relaxed_by_PET_MAD": {"cell_angstrom": [[-5.975, 5.975, 0.0], [-8.963, -5.975, 0.0], [0.0, 0.0, 29.116]], "elements": ["Ti", "Ti", "Ti", "Ti", "Ti", "Ti", "Ti", "Ti", "Ti", "Ti", "N", "N", "N", "N", "N", "N", "N", "N", "N", "N", "Ti", "Ti", "Ti", "Ti", "Ti", "Ti", "Ti", "Ti", "Ti", "Ti", "N", "N", "N", "N", "N", "N", "N", "N", "N", "N", "Ti", "Ti", "Ti", "Ti", "Ti", "Ti", "Ti", "Ti", "Ti", "Ti", "N", "N", "N", "N", "N", "N", "N", "N", "N", "N", "Ti", "Ti", "Ti", "Ti", "Ti", "Ti", "Ti", "Ti", "Ti", "Ti", "N", "N", "N", "N", "N", "N", "N", "N", "N", "N", "Cd", "Cd", "Cd", "Cd", "Cd", "Cd", "Cd", "Cd", "Cd", "Cd", "Cd", "Cd", "Cd", "Cd", "Cd", "Cd", "Cd", "Cd", "Cd", "Cd", "Cd", "Cd", "Cd", "Cd", "Cd", "Cd", "Cd", "Cd", "Cd", "Cd", "Cd", "Cd", "Cd", "Cd", "Cd", "Cd", "Cd", "Cd", "Cd", "Cd", "Cd", "Cd", "Cd", "Cd", "Cd", "Cd", "Cd", "Cd"], "positions_angstrom": [[-10.457, 1.493, 5.66], [-7.469, -1.494, 5.66], [-7.469, 1.493, 5.66], [-7.469, 4.481, 5.66], [-4.482, -1.494, 5.66], [-4.482, 1.493, 5.66], [-4.482, 4.481, 5.66], [-1.494, 1.493, 5.66], [-10.457, -1.494, 5.66], [-7.469, -4.482, 5.66], [-5.976, -2.988, 5.5], [-8.963, -0.0, 5.5], [-8.963, 2.987, 5.5], [-2.988, -0.0, 5.5], [-5.976, -0.0, 5.5], [-5.976, 2.987, 5.5], [-5.976, 5.975, 5.5], [-2.988, 2.987, 5.5], [-11.951, -0.0, 5.5], [-8.963, -2.988, 5.5], [-11.95, 0.0, 7.657], [-8.963, -2.988, 7.657], [-8.963, -0.0, 7.657], [-8.963, 2.988, 7.657], [-5.975, -2.988, 7.657], [-5.975, 0.0, 7.657], [-5.975, 2.988, 7.657], [-2.988, 0.0, 7.657], [-2.988, 2.988, 7.657], [0.0, 0.0, 7.657], [-10.457, 1.494, 7.657], [-7.469, -1.494, 7.657], [-7.469, 1.494, 7.657], [-7.469, 4.481, 7.657], [-4.482, -1.494, 7.657], [-4.482, 1.494, 7.657], [-4.482, 4.481, 7.657], [-1.494, 1.494, 7.657], [-10.457, -1.494, 7.657], [-7.469, -4.482, 7.657], [-10.451, 1.502, 9.756], [-7.475, -1.496, 9.758], [-7.477, 1.504, 9.76], [-7.474, 4.487, 9.771], [-4.471, -1.495, 9.76], [-4.477, 1.494, 9.763], [-4.491, 4.486, 9.762], [-1.486, 1.492, 9.768], [-10.448, -1.497, 9.757], [-7.48, -4.476, 9.76], [-5.973, -2.986, 9.796], [-8.961, 0.002, 9.799], [-8.961, 2.99, 9.802], [-2.984, 0.003, 9.809], [-5.974, 0.0, 9.802], [-5.974, 2.988, 9.807], [0.0, -0.0, 9.806], [-2.984, 2.989, 9.807], [-11.949, -0.0, 9.799], [-8.962, -2.987, 9.806], [-11.947, 0.002, 11.804], [-8.946, -2.972, 11.846], [-8.967, 0.003, 11.821], [-8.971, 2.98, 11.84], [-5.976, -2.993, 11.816], [-5.982, -0.005, 11.806], [-5.968, 2.979, 11.819], [-3.0, 0.01, 11.837], [-2.986, 2.996, 11.815], [-5.963, 5.978, 11.84], [-10.463, 1.487, 11.877], [-7.464, -1.487, 11.882], [-7.468, 1.49, 11.907], [-7.468, 4.481, 11.92], [-4.489, -1.492, 11.904], [-4.482, 1.499, 11.909], [-4.473, 4.48, 11.905], [-1.488, 1.506, 11.922], [-10.457, -1.485, 11.897], [-7.457, -4.48, 11.887], [-20.689, 2.604, 15.337], [-17.904, 3.525, 15.35], [-15.16, 4.566, 14.88], [-21.38, -0.34, 15.363], [-18.622, 0.562, 15.17], [-15.956, 1.592, 14.594], [-13.152, 2.577, 14.946], [-19.431, -2.32, 14.695], [-16.618, -1.427, 14.521], [-13.95, -0.42, 15.056], [-17.185, 6.508, 15.304], [-23.4, 1.577, 14.779], [-21.845, 1.226, 18.073], [-19.091, 2.192, 18.027], [-16.344, 3.205, 18.009], [-13.64, 4.184, 17.812], [-19.818, -0.804, 18.03], [-17.074, 0.228, 17.867], [-14.35, 1.236, 17.74], [-11.594, 2.253, 17.956], [-17.811, -2.74, 17.61], [-21.076, 4.234, 18.016], [-18.34, 5.222, 18.086], [-15.586, 6.219, 17.947], [-20.602, 2.628, 20.83], [-17.863, 3.624, 20.83], [-15.124, 4.62, 20.83], [-21.349, -0.36, 20.83], [-18.61, 0.636, 20.83], [-15.871, 1.632, 20.83], [-13.133, 2.628, 20.83], [-19.357, -2.352, 20.83], [-16.618, -1.356, 20.83], [-13.88, -0.36, 20.83], [-17.116, 6.611, 20.83], [-23.34, 1.632, 20.83], [-21.764, 1.3, 23.616], [-19.025, 2.296, 23.616], [-16.286, 3.292, 23.616], [-13.548, 4.288, 23.616], [-19.772, -0.692, 23.616], [-17.033, 0.304, 23.616], [-14.295, 1.3, 23.616], [-11.556, 2.296, 23.616], [-17.78, -2.684, 23.616], [-21.017, 4.288, 23.616], [-18.278, 5.284, 23.616], [-15.539, 6.279, 23.616]]}, "structure_relaxed_by_DFT": {"cell_angstrom": [[-5.975, 5.975, 0.0], [-8.963, -5.975, 0.0], [0.0, 0.0, 29.116]], "elements": ["Ti", "Ti", "Ti", "Ti", "Ti", "Ti", "Ti", "Ti", "Ti", "Ti", "N", "N", "N", "N", "N", "N", "N", "N", "N", "N", "Ti", "Ti", "Ti", "Ti", "Ti", "Ti", "Ti", "Ti", "Ti", "Ti", "N", "N", "N", "N", "N", "N", "N", "N", "N", "N", "Ti", "Ti", "Ti", "Ti", "Ti", "Ti", "Ti", "Ti", "Ti", "Ti", "N", "N", "N", "N", "N", "N", "N", "N", "N", "N", "Ti", "Ti", "Ti", "Ti", "Ti", "Ti", "Ti", "Ti", "Ti", "Ti", "N", "N", "N", "N", "N", "N", "N", "N", "N", "N", "Cd", "Cd", "Cd", "Cd", "Cd", "Cd", "Cd", "Cd", "Cd", "Cd", "Cd", "Cd", "Cd", "Cd", "Cd", "Cd", "Cd", "Cd", "Cd", "Cd", "Cd", "Cd", "Cd", "Cd", "Cd", "Cd", "Cd", "Cd", "Cd", "Cd", "Cd", "Cd", "Cd", "Cd", "Cd", "Cd", "Cd", "Cd", "Cd", "Cd", "Cd", "Cd", "Cd", "Cd", "Cd", "Cd", "Cd", "Cd"], "positions_angstrom": [[-10.457, 1.493, 5.66], [-7.469, -1.494, 5.66], [-7.469, 1.493, 5.66], [-7.469, 4.481, 5.66], [-4.482, -1.494, 5.66], [-4.482, 1.493, 5.66], [-4.482, 4.481, 5.66], [-1.494, 1.493, 5.66], [-10.457, -1.494, 5.66], [-7.469, -4.482, 5.66], [-5.976, -2.988, 5.5], [-8.963, -0.0, 5.5], [-8.963, 2.987, 5.5], [-2.988, -0.0, 5.5], [-5.976, -0.0, 5.5], [-5.976, 2.987, 5.5], [-5.976, 5.975, 5.5], [-2.988, 2.987, 5.5], [-11.951, -0.0, 5.5], [-8.963, -2.988, 5.5], [-11.95, 0.0, 7.657], [-8.963, -2.988, 7.657], [-8.963, 0.0, 7.657], [-8.963, 2.988, 7.657], [-5.975, -2.988, 7.657], [-5.975, 0.0, 7.657], [-5.975, 2.988, 7.657], [-2.988, 0.0, 7.657], [-2.988, 2.988, 7.657], [0.0, 0.0, 7.657], [-10.457, 1.494, 7.657], [-7.469, -1.494, 7.657], [-7.469, 1.494, 7.657], [-7.469, 4.481, 7.657], [-4.482, -1.494, 7.657], [-4.482, 1.494, 7.657], [-4.482, 4.481, 7.657], [-1.494, 1.494, 7.657], [-10.457, -1.494, 7.657], [-7.469, -4.482, 7.657], [-10.456, 1.491, 9.757], [-7.47, -1.492, 9.758], [-7.476, 1.496, 9.758], [-7.472, 4.483, 9.757], [-4.478, -1.499, 9.758], [-4.479, 1.492, 9.753], [-4.483, 4.484, 9.754], [-1.487, 1.495, 9.758], [-10.451, -1.494, 9.756], [-7.47, -4.477, 9.759], [-5.975, -2.987, 9.8], [-8.963, 0.0, 9.804], [-8.964, 2.987, 9.795], [-2.987, 0.001, 9.793], [-5.975, 0.001, 9.803], [-5.976, 2.987, 9.799], [0.001, 0.001, 9.793], [-2.986, 2.989, 9.801], [-11.95, -0.001, 9.801], [-8.96, -2.985, 9.799], [-11.955, -0.008, 11.834], [-8.941, -2.963, 11.839], [-8.969, 0.001, 11.848], [-8.977, 2.971, 11.832], [-5.975, -2.993, 11.835], [-5.978, 0.002, 11.832], [-5.963, 2.977, 11.823], [-3.006, 0.011, 11.818], [-2.99, 2.995, 11.827], [-5.953, 5.981, 11.821], [-10.463, 1.49, 11.863], [-7.461, -1.487, 11.867], [-7.465, 1.499, 11.879], [-7.469, 4.484, 11.881], [-4.478, -1.488, 11.871], [-4.477, 1.496, 11.887], [-4.486, 4.476, 11.879], [-1.491, 1.494, 11.884], [-10.462, -1.497, 11.873], [-7.468, -4.484, 11.862], [-20.667, 2.585, 15.047], [-17.924, 3.536, 15.024], [-15.183, 4.571, 14.788], [-21.395, -0.383, 15.003], [-18.649, 0.569, 14.912], [-15.937, 1.591, 14.487], [-13.167, 2.601, 14.773], [-19.401, -2.342, 14.624], [-16.61, -1.404, 14.397], [-13.913, -0.406, 14.824], [-17.17, 6.559, 14.901], [-23.383, 1.589, 14.695], [-21.865, 1.182, 17.652], [-19.107, 2.155, 17.679], [-16.358, 3.165, 17.638], [-13.634, 4.16, 17.542], [-19.837, -0.828, 17.639], [-17.094, 0.187, 17.59], [-14.376, 1.191, 17.516], [-11.624, 2.186, 17.617], [-17.849, -2.79, 17.54], [-21.103, 4.19, 17.651], [-18.364, 5.166, 17.693], [-15.623, 6.162, 17.654], [-20.619, 2.582, 20.383], [-17.881, 3.578, 20.383], [-15.142, 4.574, 20.383], [-21.366, -0.405, 20.383], [-18.628, 0.59, 20.383], [-15.889, 1.586, 20.383], [-13.15, 2.582, 20.383], [-19.375, -2.397, 20.383], [-16.636, -1.401, 20.383], [-13.897, -0.405, 20.383], [-17.134, 6.566, 20.383], [-23.358, 1.586, 20.383], [-21.781, 1.254, 23.168], [-19.043, 2.25, 23.168], [-16.304, 3.246, 23.168], [-13.565, 4.242, 23.168], [-19.79, -0.737, 23.168], [-17.051, 0.259, 23.168], [-14.312, 1.254, 23.168], [-11.574, 2.25, 23.168], [-17.798, -2.729, 23.168], [-21.034, 4.242, 23.168], [-18.296, 5.238, 23.168], [-15.557, 6.234, 23.168]]}, "work_of_adhesion_is_capped": "The calculated work to part is larger than the metal's own work of cohesion, so the work of adhesion is the latter. The work to part is the interface's, and a margin of under about 0.1 J/m² doesn't settle which would break first.", "run_times": ["search of a film's placings with PET-MAD (128 atoms): 65 s on 16 vCPUs (AMD EPYC).", "r²SCAN+rVV10 relaxation of a slab, 5 runs (48 to 128 atoms): 44 to 1,114 s each on 16 vCPUs (AMD EPYC, Intel Xeon)."]}